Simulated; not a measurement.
{"material": "amorphous Ta₂O₅", "defect": "O vacancy", "method": "These results are calculated by density functional theory, in the hybrid HSE06 unless a key names another functional. The film is modelled by 6 periodic cells, with no surface, which were chosen from 8 for a low energy and a wide gap. First the learned potential PET-MAD-S 1.6 quenched them from the melt at about 70 K/ps, with springs to keep hot anions from pairing. r²SCAN then aged each by keeping whichever of over 100 local disturbances lowered it, and r²SCAN+rVV10 relaxed it to zero stress. Plain r²SCAN then relaxed its atoms once more. Each site is a random O atom of a cell. The film only relaxes about the defect, and isn't melted or annealed with it. The search can move the defect by a bond or more, and to another place at each charge. Our plane-wave PAW DFT code relaxed each charge at fixed volume and spin, first in r²SCAN (500 eV) from distorted starts and from the neighbouring charges' structures, and then in HSE06 (450 eV) from the best of those, at Γ. Spin–orbit coupling and zero-point motion are left out. Charged cells have Kumagai and Oba's correction, and vertical levels that of Gake et al., both in our own code, with the film's dielectric constants from perturbation theory in r²SCAN, at Γ in one to three of its cells.", "known_error": "In our tests, mostly on vacancies, H and main-group guests in oxides and nitrides, a site's thermodynamic level in HSE06 moved by 0.05 eV in VASP at the same structures (root mean square), by 0.2 in a cell four times as large, and by 0.2 with 60% more starts, which moved a mean of six sites by 0.1. Most hardly moved, and a few by 1 eV or more. Those starts moved HSE06's vertical levels by 0.4 eV, and formation energies in both HSE06 and r²SCAN by 0.2, apart from two sites in Si₃N₄. Where we compared them, HSE06's gaps of such cells lay from about 1.5 eV under measured ones (SiO₂ and AlN) to about 1 over (Nb₂O₅), so whether a level near an edge is in a real film's gap isn't settled.", "check_against_measurements": "In HSE06, eleven vertical levels in amorphous oxides were 0.9 eV from measured absorption, photoemission and detrapping energies (root mean square), which misses our bar of 0.6, though an absorption also has the attraction that these leave out. The error in a change was 1.2 eV, against 2.1 for predicting none. HSE06's thermodynamic levels in two silicate glasses failed against redox potentials in melts: under 80% of pairs were in order, and changes were worse than predicting none. A melt compensates each charge and these cells don't, and the errors follow the defect's charge, by about 1 eV for each unit.", "definitions": "A level is the Fermi level at which two relaxed charges are equal in energy, whatever barrier lies between them. A vertical level keeps the atoms of its first charge, and has no attraction between electron and hole. Each method's edges are its own highest filled and lowest empty levels of the same cell with nothing added. They can be tail states, and they and the film's own traps can lie on the miscoordinated atoms that a fast quench leaves. U is the level at which a charge gains an electron less that at which it loses one. It is given only at sites where every carrier is on or beside the defect, so its mean needn't be the difference of the mean levels. A carrier counts as spread if under about half of it lies in a sphere of 15 atoms' volume. So small a cell can't hold a shallow, hydrogen-like state. A state with no unpaired electron is spin-restricted. Each method has its own state of each charge, which is the lowest that it found, except that one with a spread carrier has to be 0.7 eV lower to count, and one with a carrier trapped elsewhere 0.5 eV. Charges that weren't tried can be lower, as the film itself can trap further carriers. A bond is any contact within 0.45 Å of the covalent radii's sum that no third atom bridges at over 80°. Formation energies have the Fermi level at the method's own valence edge, and exchange atoms with O₂ molecules. They leave out what the glass itself gained, where undoing the defect shows a gain. That as first relaxed is of the vacancy where it was made, with no search. An atom's spin or share is that in its Voronoi cell.", "charges_tried": ["+2", "+1", "0", "−1", "−2"], "site": "6 of 12", "place_angstrom": [6.9, 6.97, 10.6], "bonds_of_the_O_that_was_there_in_r2scan": "Ta at 1.89, Ta at 2.00 Å", "the_host_cells_atoms_by_number_of_bonds_in_r2scan": {"O": {"2": 54, "3": 21}, "Ta": {"4": 1, "5": 9, "6": 18, "7": 2}}, "structure_before_relaxing_made_from_the_r2scan_host": {"lattice_angstrom": [[11.771, -0.259, -0.158], [-0.258, 11.714, 0.072], [-0.147, 0.063, 10.835]], "positions_angstrom": {"O1": [6.88, 5.65, 2.78], "O2": [3.8, 0.93, 8.19], "O3": [10.75, 1.14, 3.87], "O4": [6.19, 8.53, 7.12], "O5": [8.62, 11.17, 3.33], "O6": [0.07, 5.25, 7.31], "O7": [11.25, 5.93, 4.68], "O8": [5.7, 2.17, 9.89], "O9": [7.59, 6.25, 7.73], "O10": [4.79, 5.9, 7.98], "O11": [0.36, 3.97, 9.86], "O12": [8.88, 4.71, 0.42], "O13": [8.34, 9.63, 6.53], "O14": [4.68, 4.22, 3.54], "O15": [10.03, 8.7, 3.91], "O16": [6.92, 3.32, 1.42], "O17": [3.72, 3.0, 0.75], "O18": [0.02, 7.33, 10.18], "O19": [7.99, 8.76, 2.0], "O20": [2.47, 4.02, 6.28], "O21": [2.38, 10.32, 9.46], "O22": [5.54, 10.63, 3.24], "O23": [1.29, 1.76, 7.26], "O24": [2.24, 11.01, 6.67], "O25": [1.93, 5.25, 3.95], "O26": [4.18, 1.75, 5.39], "O27": [5.2, 10.63, 8.81], "O28": [0.22, 9.36, 5.98], "O29": [8.71, 3.28, 3.51], "O30": [5.91, 9.42, 0.52], "O31": [2.63, 3.12, 8.89], "O32": [11.24, 0.87, 9.79], "O33": [4.19, 6.58, 5.5], "O34": [7.0, 7.18, 4.82], "O35": [10.67, 11.43, 1.7], "O36": [6.95, 1.12, 4.34], "O37": [3.32, 9.97, 1.47], "O38": [2.08, 2.46, 3.25], "O39": [4.24, 0.28, 0.14], "O40": [1.94, 1.11, 10.06], "O41": [7.75, 3.27, 7.35], "O42": [1.88, 0.48, 1.67], "O43": [-0.07, 3.37, 5.35], "O44": [5.27, 11.01, 6.23], "O45": [9.28, 1.61, 5.73], "O46": [8.77, 1.92, 9.84], "O47": [9.37, 9.86, 0.3], "O48": [9.12, 7.62, 10.1], "O49": [10.74, 8.2, 1.55], "O50": [4.25, 6.86, 3.08], "O51": [7.81, 0.35, 7.66], "O52": [9.7, 5.87, 2.59], "O53": [10.74, 9.3, 8.57], "O54": [1.86, 6.74, 6.01], "O55": [1.03, 7.52, 3.08], "O56": [8.87, 1.57, 1.63], "O57": [0.51, 10.06, 0.28], "O58": [6.21, 4.84, 5.71], "O59": [0.43, 10.75, 3.52], "O60": [9.99, 5.4, 8.98], "O61": [2.64, 8.86, 4.65], "O62": [4.86, 3.24, 7.58], "O63": [4.79, 1.31, 2.74], "O64": [1.16, 0.84, 4.98], "O65": [9.68, 7.58, 6.49], "O66": [11.65, 2.16, 1.5], "O67": [6.76, 0.35, 0.83], "O68": [10.55, 11.29, 6.5], "O69": [6.91, 4.48, 9.39], "O70": [3.49, 8.67, 7.61], "O71": [2.02, 6.32, 8.67], "O72": [3.15, 11.3, 4.21], "O73": [10.78, 2.15, 7.67], "O74": [7.52, 9.66, 9.23], "Ta75": [7.51, 8.73, 10.9], "Ta76": [8.28, 4.61, 2.24], "Ta77": [7.33, 2.0, 0.21], "Ta78": [5.55, 5.86, 4.2], "Ta79": [9.51, 9.79, 2.37], "Ta80": [8.82, 1.89, 7.7], "Ta81": [6.67, 10.31, 7.66], "Ta82": [0.74, 2.27, 9.05], "Ta83": [7.74, 7.66, 6.42], "Ta84": [3.79, 2.84, 2.63], "Ta85": [1.61, 10.39, 4.97], "Ta86": [8.26, 5.8, 9.72], "Ta87": [5.14, 0.19, 4.53], "Ta88": [2.67, 7.04, 4.08], "Ta89": [10.46, 1.18, 0.57], "Ta90": [0.7, 1.01, 3.05], "Ta91": [11.39, 1.3, 5.82], "Ta92": [3.27, 2.45, 6.86], "Ta93": [0.82, 4.99, 5.5], "Ta94": [3.26, 6.86, 7.36], "Ta95": [0.15, 5.69, 9.08], "Ta96": [8.71, 1.35, 3.82], "Ta97": [3.45, 10.6, 8.03], "Ta98": [10.39, 9.36, 6.75], "Ta99": [3.81, 2.0, 9.96], "Ta100": [5.1, 10.8, 1.44], "Ta101": [10.8, 8.6, 10.43], "Ta102": [10.94, 7.14, 3.25], "Ta103": [6.14, 4.61, 7.6], "Ta104": [2.13, 10.98, 0.42]}}, "gap_in_hse06_ev": 4.88, "gap_in_r2scan_ev": 3.79, "levels": [{"charges": "+2/+1", "above_valence_edge_in_hse06_ev": 4.37, "below_conduction_edge_in_hse06_ev": 0.51, "above_valence_edge_in_r2scan_ev": 3.57, "notes_on_hse06": ["Here a carrier lies mainly on the film's atoms beyond the defect's first neighbours at charge +1, in a trap that the film has anyway or that the defect made, or the defect has moved."]}, {"charges": "+1/0", "above_valence_edge_in_hse06_ev": 4.04, "below_conduction_edge_in_hse06_ev": 0.84, "above_valence_edge_in_r2scan_ev": 3.29, "notes_on_hse06": ["Here a carrier lies mainly on the film's atoms beyond the defect's first neighbours at charge +1, in a trap that the film has anyway or that the defect made, or the defect has moved."]}, {"charges": "0/−1", "above_valence_edge_in_hse06_ev": 4.59, "below_conduction_edge_in_hse06_ev": 0.29, "above_valence_edge_in_r2scan_ev": 4.26, "notes_on_hse06": ["Here a carrier lies mainly on the film's atoms beyond the defect's first neighbours at charge −1, in a trap that the film has anyway or that the defect made, or the defect has moved."]}, {"charges": "−1/−2", "above_valence_edge_in_hse06_ev": 4.52, "below_conduction_edge_in_hse06_ev": 0.35, "above_valence_edge_in_r2scan_ev": 3.26, "notes_on_hse06": ["Here a carrier lies mainly on the film's atoms beyond the defect's first neighbours at charge −1, in a trap that the film has anyway or that the defect made, or the defect has moved."]}, {"charges": "+2/0", "above_valence_edge_in_hse06_ev": 4.2, "below_conduction_edge_in_hse06_ev": 0.68, "above_valence_edge_in_r2scan_ev": 3.43}, {"charges": "0/−2", "above_valence_edge_in_hse06_ev": 4.56, "below_conduction_edge_in_hse06_ev": 0.32, "above_valence_edge_in_r2scan_ev": 3.76}], "neutral_formation_energy_as_first_relaxed_in_hse06_ev": 5.43, "neutral_formation_energy_as_first_relaxed_in_r2scan_ev": 5.69, "gained_by_the_glass_itself_in_hse06_ev": 0.01, "states_in_hse06": [{"charge": "+2", "unpaired_electrons": 0, "lowest_of_the_charges_tried_at_fermi_levels": "below 4.20 eV", "formation_energy_in_hse06_ev": -4.08, "formation_energy_in_r2scan_ev": -2.27, "correction_included_in_hse06_ev": -0.01, "O_atoms_that_moved_over_1.2_angstrom_and_may_have_moved_the_defect": 2, "unpaired_electrons_tried_in_either_method": [0], "starts": {"HSE06": 1, "r²SCAN": 11}, "largest_force_ev_per_angstrom": 0.027, "relaxed_positions_of_atoms_that_moved_over_0.15_angstrom": {"O4": [6.28, 8.56, 7.3], "O5": [8.79, 11.11, 3.53], "O13": [8.38, 9.67, 6.69], "O15": [9.99, 8.41, 3.93], "O18": [0.25, 7.13, 10.38], "O19": [7.03, 6.89, -0.32], "O24": [2.19, 10.84, 6.63], "O30": [5.81, 9.24, 0.64], "O34": [6.98, 7.33, 4.84], "O35": [10.13, 11.0, 1.05], "O42": [1.74, 0.3, 1.81], "O43": [0.07, 3.32, 5.34], "O47": [8.37, 9.12, 1.63], "O48": [9.14, 7.77, 10.22], "O52": [9.81, 5.67, 2.47], "O53": [10.87, 9.15, 8.66], "O55": [1.03, 7.29, 2.92], "O59": [-0.08, 10.8, 3.5], "O60": [10.06, 5.56, 9.01], "O61": [2.34, 8.9, 4.43], "O63": [4.77, 1.45, 2.91], "O66": [11.52, 1.88, 1.47], "O74": [7.6, 9.89, 9.43], "Ta79": [9.86, 9.85, 2.69], "Ta84": [3.86, 2.97, 2.65], "Ta85": [1.44, 10.44, 4.93], "Ta89": [10.29, 1.01, 0.41], "Ta90": [0.75, 1.23, 3.06], "Ta101": [10.99, 8.34, 10.48], "Ta102": [10.97, 6.93, 3.17]}}, {"charge": "+1", "unpaired_electrons": 1, "carriers": "some trapped elsewhere in the film", "formation_energy_in_hse06_ev": 0.29, "formation_energy_in_r2scan_ev": 1.3, "correction_included_in_hse06_ev": 0.04, "O_atoms_that_moved_over_1.2_angstrom_and_may_have_moved_the_defect": 3, "atoms_with_most_spin": [{"atom": "Ta89", "spin": 0.33, "from_where_the_vacancy_was_made_angstrom": 6.5, "bonds": "O at 1.83, O at 1.90, O at 1.93, O at 2.03, O at 2.10 Å"}, {"atom": "Ta77", "spin": 0.28, "from_where_the_vacancy_was_made_angstrom": 5.1, "bonds": "O at 1.85, O at 1.88, O at 1.93, O at 2.04, O at 2.10 Å"}], "other_minima": [{"uncorrected_energy_over_this_in_hse06_ev": 0.25, "unpaired_electrons": 1}, {"uncorrected_energy_over_this_in_hse06_ev": 0.56, "unpaired_electrons": 1, "carriers": "on or beside the defect"}], "unpaired_electrons_tried_in_either_method": [1], "starts": {"HSE06": 3, "r²SCAN": 16}, "largest_force_ev_per_angstrom": 0.018, "relaxed_positions_of_atoms_that_moved_over_0.15_angstrom": {"O4": [6.29, 8.59, 7.3], "O5": [8.79, 11.1, 3.51], "O13": [8.38, 9.7, 6.69], "O15": [9.97, 8.39, 3.89], "O18": [0.23, 7.16, 10.35], "O19": [7.02, 6.91, -0.34], "O24": [2.18, 10.81, 6.62], "O28": [0.09, 9.46, 5.9], "O30": [5.79, 9.19, 0.64], "O34": [6.96, 7.34, 4.83], "O35": [9.93, 10.84, 0.88], "O38": [2.04, 2.6, 3.16], "O42": [1.8, 0.28, 1.85], "O43": [0.09, 3.33, 5.33], "O47": [8.31, 8.99, 1.69], "O48": [9.14, 7.8, 10.19], "O52": [9.82, 5.63, 2.48], "O53": [10.89, 9.16, 8.64], "O55": [1.02, 7.25, 2.88], "O56": [8.84, 1.49, 1.76], "O59": [-0.15, 10.83, 3.42], "O60": [10.06, 5.56, 9.0], "O61": [2.29, 8.91, 4.37], "O63": [4.76, 1.47, 2.94], "O66": [11.45, 1.73, 1.42], "O67": [6.71, 0.15, 0.86], "O68": [10.59, 11.34, 6.64], "O74": [7.6, 9.93, 9.45], "Ta77": [7.38, 1.78, 0.29], "Ta78": [5.58, 6.01, 4.2], "Ta79": [9.84, 9.84, 2.66], "Ta85": [1.44, 10.48, 4.91], "Ta89": [10.14, 0.88, 0.32], "Ta90": [0.7, 1.24, 3.0], "Ta100": [5.03, 10.65, 1.47], "Ta101": [10.99, 8.37, 10.46], "Ta102": [10.96, 6.92, 3.15]}}, {"charge": "0", "unpaired_electrons": 0, "carriers": "on or beside the defect", "lowest_of_the_charges_tried_at_fermi_levels": "above 4.20 eV and below 4.56 eV", "formation_energy_in_hse06_ev": 4.32, "formation_energy_in_r2scan_ev": 4.59, "O_atoms_that_moved_over_1.2_angstrom_and_may_have_moved_the_defect": 3, "other_minima": [{"uncorrected_energy_over_this_in_hse06_ev": 0.62, "unpaired_electrons": 2, "carriers": "some away from the defect"}, {"uncorrected_energy_over_this_in_hse06_ev": 1.12, "unpaired_electrons": 0}], "unpaired_electrons_tried_in_either_method": [0, 2], "starts": {"HSE06": 4, "r²SCAN": 22}, "largest_force_ev_per_angstrom": 0.025, "relaxed_positions_of_atoms_that_moved_over_0.15_angstrom": {"O4": [6.29, 8.61, 7.29], "O5": [8.77, 11.06, 3.55], "O8": [5.74, 2.04, 9.96], "O12": [8.84, 4.89, 0.4], "O13": [8.38, 9.71, 6.7], "O14": [4.71, 4.36, 3.49], "O15": [9.97, 8.37, 3.87], "O16": [7.09, 3.25, 1.34], "O18": [0.23, 7.16, 10.34], "O19": [7.01, 6.94, -0.39], "O22": [5.37, 10.61, 3.28], "O24": [2.18, 10.79, 6.62], "O26": [4.11, 1.69, 5.55], "O28": [0.08, 9.48, 5.87], "O29": [8.58, 3.27, 3.61], "O30": [5.76, 9.13, 0.65], "O34": [6.95, 7.36, 4.82], "O35": [9.87, 10.79, 0.85], "O36": [6.95, 0.96, 4.39], "O37": [3.21, 9.85, 1.41], "O38": [2.01, 2.6, 3.14], "O39": [4.2, 0.24, 0.31], "O41": [7.81, 3.38, 7.22], "O42": [1.79, 0.27, 1.85], "O43": [0.1, 3.33, 5.32], "O46": [8.75, 1.9, 9.67], "O47": [8.28, 8.94, 1.71], "O48": [9.13, 7.83, 10.16], "O52": [9.86, 5.58, 2.5], "O53": [10.91, 9.15, 8.62], "O55": [1.03, 7.23, 2.87], "O56": [8.84, 1.43, 1.85], "O59": [-0.18, 10.83, 3.39], "O60": [10.07, 5.57, 8.99], "O61": [2.27, 8.92, 4.36], "O63": [4.75, 1.49, 2.96], "O66": [11.4, 1.71, 1.43], "O67": [6.71, 0.05, 0.86], "O68": [10.6, 11.35, 6.67], "O69": [6.99, 4.56, 9.29], "O74": [7.6, 9.97, 9.46], "Ta77": [7.46, 1.67, 0.33], "Ta78": [5.58, 6.02, 4.19], "Ta79": [9.82, 9.84, 2.65], "Ta81": [6.67, 10.41, 7.8], "Ta85": [1.44, 10.51, 4.9], "Ta89": [10.05, 0.85, 0.31], "Ta90": [0.66, 1.25, 2.98], "Ta92": [3.29, 2.53, 7.01], "Ta99": [3.91, 1.93, 10.05], "Ta100": [5.01, 10.6, 1.48], "Ta101": [10.98, 8.37, 10.45], "Ta102": [10.97, 6.9, 3.14]}}, {"charge": "−1", "unpaired_electrons": 1, "carriers": "some trapped elsewhere in the film", "formation_energy_in_hse06_ev": 8.91, "formation_energy_in_r2scan_ev": 8.85, "correction_included_in_hse06_ev": 0.05, "O_atoms_that_moved_over_1.2_angstrom_and_may_have_moved_the_defect": 3, "atoms_with_most_spin": [{"atom": "Ta85", "spin": 0.36, "from_where_the_vacancy_was_made_angstrom": 8.4, "bonds": "O at 1.91, O at 1.94, O at 1.95, O at 2.02, O at 2.06, O at 2.21 Å"}, {"atom": "Ta90", "spin": 0.21, "from_where_the_vacancy_was_made_angstrom": 8.4, "bonds": "O at 1.90, O at 1.92, O at 1.94, O at 2.04, O at 2.05, O at 2.19 Å"}], "other_minima": [{"uncorrected_energy_over_this_in_hse06_ev": 0.6, "unpaired_electrons": 1, "carriers": "on or beside the defect"}], "unpaired_electrons_tried_in_either_method": [1], "starts": {"HSE06": 2, "r²SCAN": 24}, "largest_force_ev_per_angstrom": 0.022, "relaxed_positions_of_atoms_that_moved_over_0.15_angstrom": {"O4": [6.3, 8.6, 7.3], "O5": [8.76, 11.02, 3.53], "O8": [5.75, 2.04, 9.95], "O12": [8.81, 4.96, 0.4], "O13": [8.36, 9.73, 6.65], "O14": [4.7, 4.36, 3.48], "O15": [9.93, 8.31, 3.84], "O16": [7.13, 3.23, 1.32], "O18": [0.23, 7.17, 10.33], "O19": [6.98, 6.97, -0.47], "O22": [5.39, 10.61, 3.25], "O24": [2.22, 10.76, 6.54], "O26": [4.12, 1.69, 5.53], "O28": [0.01, 9.59, 5.84], "O30": [5.75, 9.11, 0.62], "O34": [6.94, 7.36, 4.8], "O35": [9.82, 10.69, 0.8], "O36": [6.98, 0.94, 4.41], "O37": [3.22, 9.81, 1.35], "O39": [4.21, 0.22, 0.28], "O41": [7.8, 3.39, 7.24], "O42": [1.82, 0.23, 1.82], "O46": [8.77, 1.89, 9.69], "O47": [8.23, 8.88, 1.7], "O48": [9.12, 7.84, 10.13], "O51": [7.71, 0.47, 7.62], "O52": [9.92, 5.49, 2.49], "O53": [10.93, 9.15, 8.61], "O55": [1.03, 7.2, 2.84], "O56": [8.83, 1.37, 1.85], "O59": [-0.24, 10.77, 3.34], "O60": [10.06, 5.57, 8.98], "O61": [2.28, 8.89, 4.31], "O63": [4.81, 1.5, 2.95], "O64": [1.05, 0.75, 5.05], "O66": [11.4, 1.56, 1.47], "O67": [6.72, 0.01, 0.82], "O68": [10.53, 11.4, 6.78], "O69": [6.98, 4.57, 9.29], "O74": [7.59, 9.99, 9.43], "Ta77": [7.47, 1.63, 0.32], "Ta78": [5.58, 6.02, 4.18], "Ta79": [9.77, 9.78, 2.63], "Ta81": [6.63, 10.43, 7.77], "Ta85": [1.44, 10.54, 4.77], "Ta89": [10.06, 0.78, 0.32], "Ta92": [3.3, 2.52, 7.0], "Ta99": [3.92, 1.93, 10.04], "Ta100": [5.01, 10.58, 1.45], "Ta101": [10.98, 8.38, 10.43], "Ta102": [10.97, 6.87, 3.11]}}, {"charge": "−2", "unpaired_electrons": 0, "carriers": "on or beside the defect", "lowest_of_the_charges_tried_at_fermi_levels": "above 4.56 eV", "formation_energy_in_hse06_ev": 13.43, "formation_energy_in_r2scan_ev": 12.11, "correction_included_in_hse06_ev": 0.08, "O_atoms_that_moved_over_1.2_angstrom_and_may_have_moved_the_defect": 3, "unpaired_electrons_tried_in_either_method": [0], "starts": {"HSE06": 1, "r²SCAN": 25}, "largest_force_ev_per_angstrom": 0.03, "relaxed_positions_of_atoms_that_moved_over_0.15_angstrom": {"O1": [7.02, 5.65, 2.86], "O4": [6.3, 8.61, 7.32], "O5": [8.75, 10.96, 3.57], "O9": [7.64, 6.33, 7.61], "O12": [8.79, 5.06, 0.42], "O13": [8.34, 9.77, 6.64], "O14": [4.71, 4.4, 3.48], "O15": [9.91, 8.25, 3.83], "O16": [7.21, 3.22, 1.29], "O18": [0.22, 7.21, 10.3], "O19": [6.96, 7.02, -0.52], "O21": [2.26, 10.44, 9.36], "O24": [2.23, 10.75, 6.51], "O26": [4.12, 1.7, 5.55], "O28": [-0.04, 9.68, 5.81], "O30": [5.74, 9.1, 0.61], "O31": [2.78, 3.1, 8.97], "O34": [6.94, 7.4, 4.8], "O35": [9.77, 10.6, 0.76], "O36": [7.0, 0.92, 4.44], "O37": [3.23, 9.81, 1.32], "O39": [4.21, 0.23, 0.28], "O40": [1.97, 1.17, 10.2], "O41": [7.8, 3.42, 7.26], "O42": [1.84, 0.24, 1.82], "O46": [8.77, 1.87, 9.69], "O47": [8.2, 8.82, 1.71], "O48": [9.11, 7.87, 10.1], "O50": [4.28, 7.01, 3.06], "O51": [7.67, 0.5, 7.62], "O52": [9.99, 5.4, 2.49], "O53": [10.94, 9.19, 8.61], "O55": [1.04, 7.19, 2.82], "O56": [8.79, 1.25, 1.87], "O58": [6.2, 4.99, 5.65], "O59": [-0.28, 10.7, 3.3], "O60": [10.06, 5.57, 8.98], "O61": [2.27, 8.91, 4.26], "O63": [4.85, 1.53, 2.97], "O64": [1.04, 0.76, 5.15], "O65": [9.66, 7.73, 6.53], "O66": [11.36, 1.43, 1.48], "O67": [6.71, -0.03, 0.76], "O68": [10.49, 11.46, 6.86], "O69": [6.97, 4.61, 9.3], "O73": [10.74, 2.32, 7.69], "O74": [7.58, 10.04, 9.43], "Ta75": [7.37, 8.78, 10.83], "Ta77": [7.49, 1.6, 0.32], "Ta78": [5.59, 6.04, 4.18], "Ta79": [9.75, 9.73, 2.63], "Ta81": [6.6, 10.46, 7.77], "Ta83": [7.76, 7.81, 6.41], "Ta85": [1.4, 10.61, 4.68], "Ta86": [8.27, 5.94, 9.66], "Ta89": [10.07, 0.71, 0.32], "Ta90": [0.74, 1.09, 3.17], "Ta91": [11.33, 1.38, 5.94], "Ta92": [3.3, 2.53, 7.01], "Ta98": [10.38, 9.52, 6.87], "Ta99": [3.94, 1.94, 10.05], "Ta100": [5.0, 10.57, 1.43], "Ta101": [10.97, 8.42, 10.43], "Ta102": [10.99, 6.84, 3.09]}}]}